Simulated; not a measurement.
{"formula": "EuAu2(SO4)4", "space_group": "C2/m", "property": "magnetic ground state among collinear orders", "method": {"name": "r²SCAN", "program": "dft", "known_error": "On compounds whose moments are Eu's in our tests, it told rightly whether a magnet has a net moment or is an antiferromagnet in 40 of 65, gave a net moment to 25 of the 51 antiferromagnets, and gave moments to all 6 that have no magnetic order. Its competing phases and elements may have used any of our builds. Put on one zero, their energies agreed within 0.13 meV per atom in nine of ten, but about one magnetic run in fifty ended in another state."}, "notes": ["The moments are spins alone, and a site's is that within a sphere whose radius is about 0.4 of its atom's shortest bond.", "A label such as Au1 counts that element's sites, in the structure's order.", "The values with spin–orbit coupling rest on a further run, with no atom moved and the spins started along c. All the others leave it out.", "The polarisation is averaged over about 0.1 eV.", "r²SCAN can make the volume of a compound of divalent Eu 5% too small. It also binds trivalent Eu too weakly, by about 0.6 eV for each Eu atom beyond its usual error, in our test against measurement.", "r²SCAN can choose the wrong magnetic order in a metal."], "caution": "Some of these results are doubtful; see the notes after them.", "structure": {"cell": {"a": 9.102, "b": 8.991, "c": 8.703, "beta": 109.98}, "sites": [["Eu", "2a", 0, 0, 0], ["Au", "2c", 0, 0, 0.5], ["Au", "2d", 0, 0.5, 0.5], ["S", "8j", 0.1674, 0.2506, 0.7387], ["O", "8j", 0.022, 0.3493, 0.6755], ["O", "8j", 0.1411, 0.1603, 0.8647], ["O", "8j", 0.1753, 0.1563, 0.5987], ["O", "8j", 0.1923, 0.1592, 0.2083]], "relaxed_in": "r²SCAN", "starting_structure": "a guess, made by putting other elements into another crystal's structure, and relaxing or resizing it with learned potentials"}, "values": {"magnetic_order": "ferromagnetic", "kind_of_order_is_decided_in_this_method": false, "net_moment_μB_per_formula_unit": 7.0, "magnetisation_T": 0.24, "site_moments_μB": {"Eu": 6.34, "Au1": 0.28, "O3": 0.04}, "spin_polarisation_at_fermi_level_percent": 100, "whole_band_gap_of_the_insulating_spin_eV": 2.33, "with_spin_orbit": {"sizes_of_spin_moments_μB": {"Eu": 6.33, "Au": 0.01}, "net_spin_moment_μB_per_formula_unit": 6.42}, "without_it_on_the_same_k_points": {"sizes_of_spin_moments_μB": {"Eu": 6.34, "Au": {"from": 0.0, "to": 0.28}}, "net_spin_moment_μB_per_formula_unit": 7.0}, "list_of_orders": [{"order": "parallel spins", "energy_meV_per_magnetic_atom": 0}, {"order": "spins opposed in all of the Eu–Eu pairs at 6.40 Å and none at 8.70 Å", "energy_meV_per_magnetic_atom": 1.5}, {"order": "spins opposed in half of the Eu–Eu pairs at 6.40 Å and none at 8.70 Å", "energy_meV_per_magnetic_atom": 14.8}, {"order": "spins opposed in none of the Eu–Eu pairs at 6.40 Å and all at 8.70 Å", "energy_meV_per_magnetic_atom": 14.9}]}, "ground_state": {"method": "r²SCAN", "program": "dft", "energy_above_hull_meV_per_atom": 0}, "notes_on_the_results": {"notes": ["By their coarse meshes of k-points, the list's energies can be several meV off.", "Its Eu has a moment of about 6 μB, which marks it as trivalent, or nearly so. The real trivalent ion has no moment in its ground state, since its orbital moment, which is left out here, cancels its spin. r²SCAN also puts its one empty majority-spin 4f level at or just above the Fermi level, which closes any real gap or makes it far too narrow.", "The magnetic order is undecided, since the lowest states are too close to rank with confidence. One of them has opposed spins and no net moment, and the values are for another.", "This is the lowest state found from ten collinear starts. The list's distances and energies, per Eu, are from rougher runs with fewer k-points, on the structure relaxed from parallel spins. With the full k-points, and relaxed only where that promised a gain, the best other state lies 1.2 meV per Eu higher. The list leaves out further states, from +44 up.", "The ground state's Fermi level lies about 0.2 eV above a gap of about 0.4 eV, with 1 electron between them for every 23 atoms, and about 0.2 eV below a gap of about 0.3 eV, with 1 hole between them for every 23 atoms. It is a half-metal, with its gap in the minority spin. r²SCAN puts europium's filled 4f states too high, which often closes a gap, and then makes its magnetic order and spin polarisation unreliable. In that functional the crystal's electrons nearly fill whole bands, so the real one may well be a semiconductor.", "Spin–orbit coupling takes the ground state's density of states at the Fermi level from 0.31 to 0.53 per eV per atom. So large a change may come from a sharp peak, and is then unreliable."]}}